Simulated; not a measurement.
{"step": "O–H → H on another O, sought towards the channel's middle, in a cell of charge +1", "site": "one of the stack's own O atoms", "place": "5.1 Å into the amorphous Al₂O₃ from interface 2, bixbyite In₂O₃(001) over amorphous Al₂O₃", "stack": "amorphous Al₂O₃ on bixbyite In₂O₃(001)", "series": ["a proton's hop in amorphous Al₂O₃, towards the channel's middle, in a stack of amorphous Al₂O₃ on bixbyite In₂O₃(001), by its depth at interface 2, bixbyite In₂O₃(001) over amorphous Al₂O₃"], "model": "The clean cell has 230 atoms and is 10.2 × 10.2 Å in the plane. It repeats 15 Å of bixbyite In₂O₃ and 12 Å of amorphous Al₂O₃, with no vacuum. The periodic stack has 15 Å of bixbyite In₂O₃(001), at its own lattice, and 12 Å of amorphous Al₂O₃, with two abrupt interfaces and no hydrogen. The glass was melted and quenched between the crystal's faces, with springs to keep the crystal whole, on the learned potential NEP89, and then annealed on the learned potential PET-MAD, while a restraint kept the layers from polarising along the normal. This one was chosen from 8 that r²SCAN relaxed, by their energies, gaps, built-in fields and odd coordinations. r²SCAN aged it by keeping whichever of 140 local disturbances lowered it, and relaxed its atoms and its period. It is one model of many possible local structures. The disorder of so small a cell leaves a built-in field of about 0.5 V/nm in the film, in HSE06, which shifts its levels with depth.", "method": "Plane-wave PAW DFT in our DFT code, with waves that fade out about a cutoff of 510 eV and end at 561, the one k-point (¼, ¼, ¼) and 0.01 eV of Gaussian smearing. A model of springs sketched routes for this step, with its possible partners and the sides from which they meet. A learned potential followed those, and proposed 2 routes. The meta-GGA r²SCAN took a single point at each one's top, and relaxed the ends of each, with all atoms free in a fixed lattice. It ran a climbing-image nudged elastic band of five inner images on 1 of them. The screened hybrid HSE06 then relaxed that route's ends and band again. The values in the double range-separated hybrid HISS are single points on HSE06's structures. A charge's periodic images are removed by this study's own solution of Komsa and Pasquarello's model for layered dielectrics. A band edge is the bulk's in the same functional, lined up by the potential in its layer. Every functional's start, top and end were solved with a search for lower electronic states. This is one step at one site of one model, and another mechanism can be lower. The energies have no vibrations, tunnelling or temperature.", "known_errors": "Against 10 measured activation energies of H₂'s reaction with dangling bonds and of the H's loss, with zero-point terms, HSE06 was 0.35 eV off on average (16% of their size). That missed our marks, but beat predicting no change between like cases. The others' mean misses were: HISS 0.36 eV (17%), r²SCAN 0.39 eV (18%). At the Si and Ge of a channel, its barriers counted from H₂ in the gas were on average 0.33 eV too low (21%), and its energies to free an H atom 0.48 eV too high (18%). Some of the measured barriers count from H₂ dissolved in the oxide, which could move that first error by 0.1 eV (6%) either way. Those are all in Si, SiGe, SiC or SiO₂, and no other material's, passivant's or step's energy was checked. In 162 cases drawn at random, a wider search from another seed found a top over 0.1 eV lower in r²SCAN for 11, by up to 1.05 eV (65% of its barrier). In 124 cases, VASP's r²SCAN barrier on the same structures differed by 0.01 eV on average (0.9%).", "notes": ["In r²SCAN another route's start, with the reactants placed otherwise, lies 0.17 eV under this one's, so the barrier from there is that much higher."], "conventions": "The reaction energy is the end's less the start's. Each is this route's own local minimum, with the reactants or the products side by side, and their lowest form can lie well under it. Atoms keep their numbers in the clean stack, but for added ones and the site's own H, which follow those, and z runs across the layers. Each near atom is given in one periodic image, so a bond may cross the cell's edge. An IAO charge is an atom's charge in our DFT code's intrinsic atomic orbitals. This thin cell's gap is wider than the bulk's, so it can hold a carrier on atoms that it would leave in a thick layer.", "bonds_in_HSE06": {"broken": ["Al154–O214", "O222–H231"], "formed": ["Al150–O222", "O214–H231"]}, "barrier_eV": {"HSE06": 0.49, "HISS": 0.51, "r²SCAN": 0.5}, "reverse_barrier_eV": {"HSE06": 0.37, "HISS": 0.42, "r²SCAN": 0.37}, "reaction_energy_eV": {"HSE06": 0.12, "HISS": 0.09, "r²SCAN": 0.13}, "agreement_of_the_functionals": {"spread_of_the_barrier": "0.02 eV, or 4% of HSE06's barrier", "all_give_the_reaction_energy_one_sign": true}, "paths": {"HSE06": {"distance_along_it_angstrom": [0.0, 0.64, 1.38, 1.77, 2.23, 2.75, 3.15], "uncorrected_energy_eV": [0.0, 0.15, 0.46, 0.23, 0.17, 0.11, 0.09], "lengths_angstrom": {"Al150–O222": [2.24, 2.14, 1.99, 1.91, 1.9, 1.89, 1.88], "Al154–O214": [1.95, 2.18, 2.76, 2.77, 2.65, 2.51, 2.42], "O214–H231": [2.51, 2.06, 1.27, 1.01, 0.97, 0.97, 0.96], "O222–H231": [0.98, 0.98, 1.18, 1.62, 1.96, 2.39, 2.68]}}, "r²SCAN": {"distance_along_it_angstrom": [0.0, 0.71, 1.38, 1.83, 2.22, 2.75, 3.16], "uncorrected_energy_eV": [0.0, 0.19, 0.48, 0.27, 0.21, 0.14, 0.11], "lengths_angstrom": {"Al150–O222": [2.23, 2.12, 1.99, 1.91, 1.9, 1.89, 1.88], "Al154–O214": [1.94, 2.21, 2.73, 2.74, 2.62, 2.46, 2.36], "O214–H231": [2.49, 2.0, 1.27, 1.0, 0.98, 0.97, 0.97], "O222–H231": [0.98, 0.98, 1.19, 1.67, 1.97, 2.39, 2.68]}}}, "hydrogen's_vibrations_in_r²SCAN": {"moving_atoms_with_all_others_held": ["H231"], "harmonic_modes_per_cm": {"start": [789, 1116, 3367], "top": ["550i", 1452, 1534], "end": [568, 1015, 3556]}, "zero_point_energy_to_add_eV": {"barrier": {"H": -0.142, "D": -0.1}, "reverse_barrier": {"H": -0.133, "D": -0.094}, "reaction_energy": {"H": -0.008, "D": -0.006}}}, "rates": {"about": "Estimates as (kT/h) exp(−barrier/kT), with any zero-point term above, and with no entropy or tunnelling. They are for atoms that already lie as at that end, so the supply of a reactant isn't in them. A barrier under 0.15 eV has none, nor has a path with no top between its ends, or an end that is held or that lies over a dip. The isotope ratio is from the harmonic partition functions of the modes above. An error of 0.1 eV is a factor of 18 at 125 °C, and of 6 at 400 °C.", "forward at 125 °C": {"log10_per_second": {"HSE06": 8.5, "HISS": 8.3, "r²SCAN": 8.4}, "spread_in_decades": 0.2, "rate_over_that_with_D_for_every_moving_H": 3.7}, "forward at 400 °C": {"log10_per_second": {"HSE06": 10.5, "HISS": 10.4, "r²SCAN": 10.5}, "spread_in_decades": 0.1, "rate_over_that_with_D_for_every_moving_H": 2.3}, "reverse at 125 °C": {"log10_per_second": {"HSE06": 9.9, "HISS": 9.3, "r²SCAN": 9.9}, "spread_in_decades": 0.6, "rate_over_that_with_D_for_every_moving_H": 3.6}, "reverse at 400 °C": {"log10_per_second": {"HSE06": 11.4, "HISS": 11.0, "r²SCAN": 11.4}, "spread_in_decades": 0.4, "rate_over_that_with_D_for_every_moving_H": 2.4}}, "electrons_in_HSE06": {"gap of bixbyite In₂O₃, eV": 2.6, "start": {"iao_charges": {"H231": 0.4, "O214": -0.91, "O222": -0.73}}, "top": {"iao_charges": {"H231": 0.36, "O214": -0.87, "O222": -0.79}}, "end": {"iao_charges": {"H231": 0.4, "O214": -0.74, "O222": -0.89}}}, "ends_in_HSE06": {"start": [{"atom": "H231", "bonds_angstrom": {"O222": 0.978}}, {"atom": "O214", "bonds_angstrom": {"Al124": 1.748, "Al144": 1.767, "Al154": 1.948}, "bond_angles_degrees": [90.3, 121.1, 138.3]}, {"atom": "O222", "bonds_angstrom": {"H231": 0.978, "Al146": 1.907, "Al157": 2.02}, "bond_angles_degrees": [92.7, 100.1, 144.3]}], "end": [{"atom": "H231", "bonds_angstrom": {"O214": 0.964}}, {"atom": "O214", "bonds_angstrom": {"H231": 0.964, "Al124": 1.818, "Al144": 1.866}, "bond_angles_degrees": [103.9, 115.7, 125.3]}, {"atom": "O222", "bonds_angstrom": {"Al146": 1.819, "Al157": 1.872, "Al150": 1.88}, "bond_angles_degrees": [90.4, 126.9, 141.5]}]}, "near_atoms_in_HSE06_angstrom": {"start": {"H231": [0.24, 0.46, -0.49], "O222": [-0.57, 0.29, -1.0], "O214": [0.3, -1.1, 1.48], "Al157": [-1.96, 0.82, 0.36], "Al124": [-0.87, -2.02, 0.55], "Al146": [0.21, -1.18, -1.93], "O208": [1.76, -0.82, -0.88], "Al144": [1.95, -0.87, 0.89], "Al150": [-0.19, 2.49, -1.16], "O209": [-2.33, -1.05, 0.33], "O204": [-0.97, 2.37, 0.43], "O198": [1.6, 1.89, -0.87], "O166": [-0.06, -2.72, -0.86], "O168": [2.34, 0.7, 1.54], "O175": [-2.17, 1.02, 2.1], "Al141": [2.7, 0.53, -1.72], "Al152": [1.51, 1.17, 3.03], "O110": [1.22, -0.21, -3.24], "O197": [-1.35, -1.76, -2.85], "O111": [-1.27, -2.9, 1.96], "O211": [0.4, -0.09, 3.81], "Al154": [-0.6, -1.61, 3.13], "O196": [-1.97, 2.71, -1.97]}, "top, those over 0.1 Å from the start": {"H231": [0.0, 0.0, 0.0], "O214": [0.28, -0.72, 1.01], "O208": [1.89, -0.85, -1.01], "Al144": [2.04, -0.78, 0.74], "Al150": [-0.14, 2.3, -1.13], "O111": [-1.1, -2.8, 2.0], "O211": [0.31, -0.21, 3.7], "Al154": [-0.8, -1.68, 3.36]}, "end, those over 0.1 Å from the start": {"H231": [0.03, -0.03, 1.43], "O222": [-0.71, 0.41, -1.11], "O214": [0.31, -0.94, 1.28], "Al157": [-2.0, 0.81, 0.2], "Al146": [0.14, -1.0, -1.89], "Al144": [2.09, -0.78, 0.74], "Al150": [-0.19, 2.21, -1.17], "O204": [-1.05, 2.44, 0.4], "O175": [-2.1, 0.91, 2.0], "O111": [-1.17, -2.84, 2.0], "O211": [0.34, -0.17, 3.73], "Al154": [-0.75, -1.69, 3.32]}}, "run_times": ["r²SCAN relaxation in our DFT code (230 atoms): 73 s on 16 vCPUs (AMD EPYC).", "r²SCAN single point with a search for lower states in our DFT code, 4 runs (230 to 231 atoms): 96 to 225 s each on 16 vCPUs (AMD EPYC, Intel Xeon).", "sketches of the reaction's routes from a model of springs: 5 s on 2 vCPUs (AMD EPYC).", "searches for saddles and their ends with a learned potential, and not DFT (231 atoms): 11 s on one shared H100.", "r²SCAN single point in our DFT code, 2 runs (231 atoms): 36 to 39 s each on 16 vCPUs (AMD EPYC).", "r²SCAN relaxation of a reaction's end in our DFT code, 4 runs (231 atoms): 59 to 213 s each on 16 vCPUs (AMD EPYC, Intel Xeon).", "r²SCAN elastic band in our DFT code (231 atoms): 433 s on 16 vCPUs (AMD EPYC).", "HSE06 relaxation in our DFT code (230 atoms): 186 s on 16 vCPUs (AMD EPYC).", "HSE06 single point with a search for lower states in our DFT code (230 atoms): 371 s on 32 vCPUs (AMD EPYC).", "HSE06 relaxation of a reaction's end in our DFT code, 2 runs (231 atoms): 12 to 14 s each on one H200.", "HSE06 elastic band in our DFT code (231 atoms): 64 s on one H200.", "HSE06 single point with a search for lower states in our DFT code, 3 runs (231 atoms): 27 to 32 s each on one H200.", "HISS single point with a search for lower states in our DFT code, 3 runs (231 atoms): 43 to 57 s each on one H200.", "HISS single point with a search for lower states in our DFT code (230 atoms): 462 s on 32 vCPUs (AMD EPYC).", "r²SCAN displacements of hydrogen in our DFT code, 3 runs (231 atoms): 111 to 180 s each on 16 vCPUs (AMD EPYC, Intel Xeon)."]}